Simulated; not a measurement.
{"title": "Co-reactant's ligand exchange, on hydroxylated α-Al₂O₃(0001), with 15.3 bridging OH per nm²: first AlMe₂Cl monomer binds at O–H and loses Me as CH₄; and in this step H₂O replaces the grafted group's Me with OH, releasing CH₄", "sort": "co-reactant's ligand exchange", "process": "Steps of this sort occur in a co-reactant's half-cycle of atomic layer deposition. These molecules and this surface are one of many combinations that were calculated for comparison, and need not be a working process.", "equation": "O–AlMeCl* + H₂O → O–AlCl(OH)* + CH₄", "notation": "A star marks what is bound to the surface. The atoms before a grafted atom count the surface's hydrogens that its ligands have taken, and it may be bonded to more. Me is methyl.", "surface": "hydroxylated α-Al₂O₃(0001), with 15.3 bridging OH per nm², carrying the product of O–H* + AlMe₂Cl → O–AlMeCl* + CH₄. Its Al atom is bonded to one O and two OH of the face's own", "molecules": ["AlMe₂Cl, chlorodimethylaluminium (DMAC)", "H₂O, water", "CH₄, methane"], "series": [{"series": "on several surfaces: first AlMe₂Cl monomer binds at X–H and loses Me as CH₄; and in this step H₂O replaces the grafted group's Me with OH, releasing CH₄", "what_changes": "the surface", "here": "hydroxylated α-Al₂O₃(0001), with 15.3 bridging OH per nm²"}, {"series": "on hydroxylated α-Al₂O₃(0001), with 15.3 bridging OH per nm²: first a precursor of Al binds at O–H and loses Me as CH₄; and in this step H₂O replaces the grafted group's Me with OH, releasing CH₄", "what_changes": "the rest of the precursor", "here": "AlMe₂Cl monomer"}], "method": {"slab": "The slab was cut from the bulk crystal, with 4 Al–O₃–Al layers, of which the lowest is held. Each outer Al was replaced by three H. Its back is bare and relaxed. The cell has r²SCAN+rVV10's own lattice constants. For this record DFT relaxed all but the 35 held atoms of the slab's 159 (Al₅₀CH₂₃O₈₄Cl), in a periodic cell of 12.58 by 12.58 Å at 120° (1.37 nm²) that is 22.5 Å high.", "dft": "Plane-wave PAW DFT in our DFT code, with a cutoff of 540 eV (around which the plane waves fade out), the Γ point alone, Gaussian smearing of 0.01 eV and a dipole correction. Each gas is one molecule in a box, at the same cutoff. Structures were converged on r²SCAN+rVV10's own forces, to 0.03 eV/Å unless a doubt says otherwise, by our optimiser, in which a learned potential only chooses the next point. Each energy is then a single point with a search for lower electronic states, magnetic ones included. The values in HSE06-D3(BJ), rev-vdW-DF2, RPBE and ωB97M-V are such single points on r²SCAN+rVV10's structures, and not those methods' own minima or saddles. RPBE has no dispersion term, so can put a state that dispersion binds, as it does a large adsorbed molecule, far too high.", "search": "Paths were searched with the potential PET-MAD (PET-MAD-S 1.6, learned from r²SCAN without spin), with D3(BJ) added. From 4 choices of reacting atoms it relaxed 192 poses with the bonds half made, tried to climb from 9 of them to saddles, and drove the bonds from 20 other starts, and found 17 paths, repeats included. The choices were of these sorts: at the grafted Al, with the molecule's hydrogen going straight to the Me; at the grafted Al, with the molecule's proton passed on by an OH bonded to two Al; at the grafted Al, with the molecule's proton passed on by an OH bonded to three Al. A second learned potential made 128 further searches for saddles and relaxed 200 poses of the adsorbed gas. 4 of the lowest paths were then tried in DFT. The record gives one that runs downhill from the gas if there is one, and otherwise the lowest, preferring those without side reactions. Each saddle has a negative curvature in DFT, and was followed down on both sides. A lower path, or another reaction altogether, may exist. Any barrier between the gas and the path's start wasn't searched for in DFT.", "zero_point_terms": "They are harmonic, from the vibrations of 14 atoms at and around the reacting bonds, with all the others held. Each is for r²SCAN+rVV10's own states, and needn't suit a method whose value is between others.", "warnings": "The optimiser's points go through the program's interface for dynamics, which can warn of a trajectory's energy whenever the search jumps to an unrelated structure. A real change of electronic state at a given structure shows against its single point, and is then listed as a doubt."}, "known_errors": ["This sort of step missed our check against measurements. Against 4 measured apparent activation energies, of silanes with silica's OH and of water with Al–CH₃, with zero-point terms added, r²SCAN+rVV10 was off by 0.27 eV on average (31% of their mean size), and too low in 2. On the same structures the error was 0.26 eV (30%) in HSE06-D3(BJ), 0.28 eV (33%) in rev-vdW-DF2, 0.48 eV (56%) in RPBE. Of 5 differences over 0.3 eV between those cases, r²SCAN+rVV10 had the right sign in 3, and was off by 0.45 eV (55%) on average. One reference was measured in supercritical CO₂, and one is our slope through two measured rates. No barrier of a metal precursor, or on a nitride, was checked. As a rough test of energies, one molecule's ligand exchanges in r²SCAN+rVV10 released this share of a whole cycle's measured heat, which includes the film's condensation: 72% for Al₂O₃.", "In 97 random steps of this kind, searched with one potential, a second search with twice the tries found a path more than 0.1 eV lower, or one with no barrier, in 16, where barriers averaged 0.9 eV. Three slower ones hadn't ended, and neither search can find a mechanism that wasn't among its routes.", "On our structures, mostly of non-metals, VASP's single points repeated 133 of r²SCAN+rVV10's barriers to 0.008 eV on average (1% of their mean size), and 159 reaction energies to 0.012 eV (1%). A finer k-mesh moved such values by under 0.01 eV on average (under 1%), and by 0.17 eV at most.", "Energies are electronic ones, extrapolated to no smearing, with no zero-point, thermal or entropy terms and no spin–orbit coupling. They hold for this slab and coverage, and the slab's size wasn't varied for this case."], "reacting_bonds": {"site_and_mechanism": "at the grafted Al, with the molecule's hydrogen going straight to the Me", "bonds_to_form": ["H161–C155", "Al154–O160"], "bonds_to_break": ["O160–H161", "Al154–C155"]}, "outcome": "One saddle was found on the path.", "values": [{"quantity": "barrier", "definition": "The energy of the saddle less that of the adsorbed complex. The path itself starts 0.04 eV above the latter, and no barrier between those two was calculated.", "eV": {"r²SCAN+rVV10": 0.64, "HSE06-D3(BJ)": 0.73, "rev-vdW-DF2": 0.68, "RPBE": 0.76, "ωB97M-V": 0.74}, "agreement": "The slab's 4 methods with dispersion span 0.10 eV, or 16% of r²SCAN+rVV10's value.", "zero_point_term_to_add_eV": {"r²SCAN+rVV10": -0.08}}, {"quantity": "saddle's energy from the gas", "definition": "The energy of the saddle less that of the reactants apart. It's negative where the saddle lies below the gas's level.", "eV": {"r²SCAN+rVV10": -0.04, "HSE06-D3(BJ)": 0.1, "rev-vdW-DF2": 0.05, "RPBE": 0.52, "ωB97M-V": 0.12}, "agreement": "The slab's 4 methods with dispersion disagree on the sign, and span 0.16 eV. RPBE, without dispersion, has the opposite sign to r²SCAN+rVV10.", "zero_point_term_to_add_eV": {"r²SCAN+rVV10": 0.01}}, {"quantity": "reverse barrier", "definition": "The energy of the saddle less that of the path's end.", "eV": {"r²SCAN+rVV10": 2.06, "HSE06-D3(BJ)": 2.08, "rev-vdW-DF2": 2.03, "RPBE": 2.23, "ωB97M-V": 2.15}, "agreement": "The slab's 4 methods with dispersion span 0.12 eV, or 6% of r²SCAN+rVV10's value.", "zero_point_term_to_add_eV": {"r²SCAN+rVV10": -0.1}}, {"quantity": "adsorption energy", "definition": "The energy of the adsorbed complex less that of the reactants apart. It's negative where the gas binds, before it reacts. Only places near the reacting sites were searched.", "eV": {"r²SCAN+rVV10": -0.68, "HSE06-D3(BJ)": -0.64, "rev-vdW-DF2": -0.63, "RPBE": -0.24, "ωB97M-V": -0.63}, "agreement": "The slab's 4 methods with dispersion agree on the sign, and span 0.05 eV, or 7% of r²SCAN+rVV10's value. RPBE, without dispersion, has the same sign as r²SCAN+rVV10.", "zero_point_term_to_add_eV": {"r²SCAN+rVV10": 0.09}}, {"quantity": "reaction energy", "definition": "The energy of the products apart less that of the reactants apart. It's negative where the step releases energy. The surface after was relaxed from this path's end, and may not be in its lowest form.", "eV": {"r²SCAN+rVV10": -1.91, "HSE06-D3(BJ)": -1.77, "rev-vdW-DF2": -1.81, "RPBE": -1.78, "ωB97M-V": -1.83}, "agreement": "The slab's 4 methods with dispersion agree on the sign, and span 0.14 eV, or 7% of r²SCAN+rVV10's value. RPBE, without dispersion, has the same sign as r²SCAN+rVV10.", "zero_point_term_to_add_eV": {"r²SCAN+rVV10": 0.07}}, {"quantity": "reaction energy before anything leaves", "definition": "The energy of the path's end less that of the reactants apart.", "eV": {"r²SCAN+rVV10": -2.1, "HSE06-D3(BJ)": -1.99, "rev-vdW-DF2": -1.98, "RPBE": -1.7, "ωB97M-V": -2.04}, "agreement": "The slab's 4 methods with dispersion agree on the sign, and span 0.12 eV, or 6% of r²SCAN+rVV10's value. RPBE, without dispersion, has the same sign as r²SCAN+rVV10.", "zero_point_term_to_add_eV": {"r²SCAN+rVV10": 0.11}}, {"quantity": "desorption energy of what leaves", "definition": "The energy of the products apart less that of the path's end. It includes the surface's relaxation afterwards, and no barrier to it was searched for.", "eV": {"r²SCAN+rVV10": 0.2, "HSE06-D3(BJ)": 0.22, "rev-vdW-DF2": 0.17, "RPBE": -0.08, "ωB97M-V": 0.2}, "agreement": "The slab's 4 methods with dispersion agree on the sign, and span 0.05 eV, or 25% of r²SCAN+rVV10's value. RPBE, without dispersion, has the opposite sign to r²SCAN+rVV10.", "zero_point_term_to_add_eV": {"r²SCAN+rVV10": -0.04}}], "rate_constants": {"about": "log₁₀ of rates in s⁻¹ over one saddle at one site, by harmonic transition-state theory. Each takes its method's energies, and r²SCAN+rVV10's quantum vibrations of the atoms that the zero-point terms cover, with those under 50 cm⁻¹ raised to that. The spread is that of the methods with dispersion. It isn't the whole error, since tunnelling, other paths, anharmonic motion and the other atoms' entropy are left out. None is given where a barrier is too low for the theory, or from a molecule that the method binds by under 3kT. They haven't been checked against measurements, and aren't rates of growth or etching.", "tables": [{"of": "From the gas over the saddle. It's for a free site and an ideal gas at 1 Torr, and holds while adsorbed molecules mostly desorb again. None is given where they would mostly fill the site.", "rates": [{"celsius": 100, "log10_per_second": {"r²SCAN+rVV10": 2.4, "HSE06-D3(BJ)": 0.6, "rev-vdW-DF2": 1.2, "RPBE": -5.2, "ωB97M-V": 0.3}, "spread_in_decades": 2.1}, {"celsius": 200, "log10_per_second": {"r²SCAN+rVV10": 2.3, "HSE06-D3(BJ)": 0.8, "rev-vdW-DF2": 1.3, "RPBE": -3.7, "ωB97M-V": 0.6}, "spread_in_decades": 1.7}, {"celsius": 300, "log10_per_second": {"r²SCAN+rVV10": 2.2, "HSE06-D3(BJ)": 1.0, "rev-vdW-DF2": 1.4, "RPBE": -2.8, "ωB97M-V": 0.8}, "spread_in_decades": 1.4}, {"celsius": 400, "log10_per_second": {"r²SCAN+rVV10": 2.2, "HSE06-D3(BJ)": 1.1, "rev-vdW-DF2": 1.5, "RPBE": -2.1, "ωB97M-V": 1.0}, "spread_in_decades": 1.2}]}, {"of": "From the adsorbed complex over the saddle. The molecule can desorb instead, so this doesn't rank gases by how readily they react.", "rates": [{"celsius": 100, "log10_per_second": {"r²SCAN+rVV10": 4.6, "HSE06-D3(BJ)": 3.2, "rev-vdW-DF2": 4.0, "RPBE": 2.8, "ωB97M-V": 3.1}, "spread_in_decades": 1.5}, {"celsius": 200, "log10_per_second": {"r²SCAN+rVV10": 6.1, "HSE06-D3(BJ)": 5.1, "rev-vdW-DF2": 5.7, "RPBE": 4.7, "ωB97M-V": 5.0}, "spread_in_decades": 1.1}, {"celsius": 300, "log10_per_second": {"r²SCAN+rVV10": 7.1, "HSE06-D3(BJ)": 6.3, "rev-vdW-DF2": 6.8, "RPBE": null, "ωB97M-V": 6.2}, "spread_in_decades": 0.9}, {"celsius": 400, "log10_per_second": {"r²SCAN+rVV10": 7.8, "HSE06-D3(BJ)": 7.1, "rev-vdW-DF2": 7.5, "RPBE": null, "ωB97M-V": 7.0}, "spread_in_decades": 0.8}]}, {"of": "Backwards from the path's end over the saddle. The molecule can desorb instead, so this doesn't rank gases by how readily they react.", "rates": [{"celsius": 100, "log10_per_second": {"r²SCAN+rVV10": -15.3, "HSE06-D3(BJ)": -15.5, "rev-vdW-DF2": -14.8, "RPBE": null, "ωB97M-V": -16.5}, "spread_in_decades": 1.7}, {"celsius": 200, "log10_per_second": {"r²SCAN+rVV10": -9.7, "HSE06-D3(BJ)": -9.9, "rev-vdW-DF2": -9.4, "RPBE": null, "ωB97M-V": -10.7}, "spread_in_decades": 1.3}, {"celsius": 300, "log10_per_second": {"r²SCAN+rVV10": -6.1, "HSE06-D3(BJ)": -6.3, "rev-vdW-DF2": null, "RPBE": null, "ωB97M-V": -6.9}}]}]}, "notes": ["A separate search over sites and conformers found no product of this equation alone that lies more than 0.05 eV below this path's."], "states": {"about": "All of these are r²SCAN+rVV10's, unless a key names another method. An atom's number is its place in the cell, and a bonded neighbour is any atom within about 1.3 times the sum of the covalent radii, which at a saddle can be a mere contact. Energies count from the surface before the step, with any arriving gas far away. An imaginary wavenumber is from DFT's curvature along a direction that the optimiser's model gave, so its size is a lower limit. Stiff vibrations are the harmonic ones above 1300 cm⁻¹, of the atoms around the reacting bonds alone. A slab's gap and edges are those of the whole thin slab at its k-points, surface states and underside included, so they aren't the material's own. Where a molecule has no bound empty level, its LUMO is a state of its box. The dipole is the whole cell's, and is positive where its positive end is on top.", "in_order": [{"state": "the surface before the step", "is": "a minimum", "lengths_Å": {"Al154–C155": 2.0}, "stiff_vibrations_per_cm": [1457, 1464, 2963, 3035, 3068, 3603, 3750], "bonded_neighbours_Å": {"Al154": "O128 1.74, O116 1.92, O124 2.05, C155 2.00, Cl159 2.38", "C155": "H156 1.09, H158 1.10, H157 1.10, Al154 2.00"}, "bader_charges_e": {"Al154": 2.52, "C155": -0.69}, "gap_eV": {"r²SCAN+rVV10": 4.98, "HSE06-D3(BJ)": 5.6}, "band_edges_from_the_vacuum_eV": {"r²SCAN+rVV10": {"highest_filled": -6.27, "lowest_empty": -1.29}, "HSE06-D3(BJ)": {"highest_filled": -6.87, "lowest_empty": -1.27}}, "dipole_e_Å": -0.03}, {"state": "the arriving gas", "is": "a molecule of H₂O", "lengths_Å": {"O160–H161": 0.96}, "stiff_vibrations_per_cm": [1642, 3811, 3913], "bonded_neighbours_Å": {"O160": "H161 0.96, H162 0.96", "H161": "O160 0.96"}, "bader_charges_e": {"O160": -1.13, "H161": 0.57}, "homo_lumo_gap_eV": {"r²SCAN+rVV10": 7.22, "HSE06-D3(BJ)": 7.97}}, {"state": "the adsorbed complex", "is": "a minimum off the path, the lowest that was found with the gas whole, which may lie at another site", "energy_eV": -0.68, "lengths_Å": {"O160–H161": 0.99, "H161–O129": 1.72, "O160–H142": 1.92}, "bonded_neighbours_Å": {"O129": "H151 0.98, Al110 1.82, Al101 1.98", "H142": "O122 0.97", "O160": "H162 0.96, H161 0.99", "H161": "O160 0.99"}, "bader_charges_e": {"O129": -1.49, "H142": 0.61, "O160": -1.23, "H161": 0.63, "sum over the atoms from the gas": -0.01}, "gap_eV": {"r²SCAN+rVV10": 5.03, "HSE06-D3(BJ)": 5.65}, "dipole_e_Å": 0.05}, {"state": "the path's start", "is": "a minimum", "energy_eV": -0.63, "lengths_Å": {"H161–C155": 3.52, "Al154–O160": 3.3, "O160–H161": 0.96, "Al154–C155": 2.0}}, {"state": "the saddle", "is": "a saddle", "energy_eV": -0.04, "lengths_Å": {"H161–C155": 1.54, "Al154–O160": 2.09, "O160–H161": 1.11, "Al154–C155": 2.26}, "angles_deg": {"O160–H161–C155": 162, "Al154–C155–H161": 58, "H161–O160–Al154": 66, "C155–Al154–O160": 74}, "imaginary_wavenumber_per_cm": 599, "bonded_neighbours_Å": {"Al154": "O128 1.77, O116 1.94, O124 1.96, O160 2.09, H161 1.94, C155 2.26, Cl159 2.36", "C155": "H158 1.09, H156 1.09, H157 1.10, Al154 2.26", "O160": "H162 0.97, H161 1.11, Al154 2.09", "H161": "O160 1.11, Al154 1.94"}, "bader_charges_e": {"Al154": 2.56, "C155": -0.58, "O160": -1.29, "H161": 0.53}, "gap_eV": {"r²SCAN+rVV10": 4.81, "HSE06-D3(BJ)": 5.39}, "dipole_e_Å": 0.12}, {"state": "the path's end", "is": "a minimum", "energy_eV": -2.1, "lengths_Å": {"H161–C155": 1.09, "Al154–O160": 1.78, "O160–H161": 2.78, "Al154–C155": 4.42}, "bonded_neighbours_Å": {"Al154": "O128 1.73, O160 1.78, O116 1.92, O124 1.98, Cl159 2.33", "C155": "H156 1.09, H161 1.09, H157 1.09, H158 1.09", "O160": "H162 0.96, Al154 1.78", "H161": "C155 1.09"}, "bader_charges_e": {"Al154": 2.57, "C155": -0.02, "O160": -1.42, "H161": 0.02}, "gap_eV": {"r²SCAN+rVV10": 5.39, "HSE06-D3(BJ)": 6.17}, "dipole_e_Å": 0.14}, {"state": "the surface after the step", "is": "a minimum", "lengths_Å": {"Al154–O160": 1.78}, "stiff_vibrations_per_cm": [3622, 3658, 3879], "bonded_neighbours_Å": {"Al154": "O128 1.73, O160 1.78, O116 1.92, O124 1.99, Cl159 2.33", "O160": "H162 0.96, Al154 1.78"}, "bader_charges_e": {"Al154": 2.57, "O160": -1.42}, "gap_eV": {"r²SCAN+rVV10": 5.39, "HSE06-D3(BJ)": 6.19}, "band_edges_from_the_vacuum_eV": {"r²SCAN+rVV10": {"highest_filled": -6.52, "lowest_empty": -1.13}, "HSE06-D3(BJ)": {"highest_filled": -7.31, "lowest_empty": -1.12}}, "dipole_e_Å": 0.1}, {"state": "the leaving gas", "is": "a molecule of CH₄", "lengths_Å": {"H161–C155": 1.09}, "bonded_neighbours_Å": {"C155": "H156 1.09, H161 1.09, H157 1.09, H158 1.09", "H161": "C155 1.09"}, "bader_charges_e": {"C155": 0.02, "H161": -0.01}, "homo_lumo_gap_eV": {"r²SCAN+rVV10": 9.74, "HSE06-D3(BJ)": 10.18}}]}, "structures": {"about": "Positions in Å of the reacting groups and the atoms that hold them, with the vacuum along +z. The slab is periodic in its plane, so two bonded atoms may be printed a cell apart. The minima and saddles are r²SCAN+rVV10's.", "the path's start": "O116 6.02 5.21 12.84; O124 4.23 7.31 12.60; O128 3.22 4.70 12.61; Al154 4.35 5.57 13.62; C155 4.11 6.74 15.22; H156 3.98 6.21 16.16; H157 3.28 7.45 15.13; H158 5.03 7.35 15.35; Cl159 4.67 3.68 15.19; O160 1.57 4.64 15.13; H161 1.31 4.77 16.05; H162 2.46 4.25 15.17", "the saddle": "O116 6.00 5.18 12.76; O124 4.16 7.29 12.70; O128 3.24 4.71 12.59; Al154 4.34 5.59 13.66; C155 5.26 6.91 15.24; H156 5.32 6.60 16.29; H157 5.19 8.01 15.25; H158 6.25 6.71 14.81; Cl159 4.72 3.85 15.21; O160 2.77 6.16 14.93; H161 3.76 6.57 15.23; H162 2.65 5.39 15.50", "the path's end": "O116 5.99 5.23 12.76; O124 4.23 7.31 12.64; O128 3.20 4.66 12.59; Al154 4.29 5.57 13.58; C155 5.76 9.11 15.78; H156 6.06 8.84 16.80; H157 5.89 10.18 15.64; H158 6.39 8.55 15.08; Cl159 5.06 4.13 15.24; O160 3.40 6.53 14.78; H161 4.72 8.83 15.64; H162 3.40 6.16 15.67"}, "run_times": ["search for the lowest product with the learned potential PET-MAD and D3(BJ), 2 runs (162 to 164 atoms): 298 to 603 s each on 16 vCPUs (AMD EPYC, Intel Xeon).", "first guesses at the step's saddles with the learned potential PET-MAD and D3(BJ), 2 runs (162 to 164 atoms): 379 to 596 s each on 16 vCPUs (AMD EPYC, Intel Xeon).", "relaxations with a learned potential, and not DFT, 3 runs (157 to 162 atoms): 38 to 58 s each on one shared H100.", "checks of the proposed structures with the learned potential PET-MAD and D3(BJ), 3 runs (162 to 164 atoms): 57 to 562 s each on 8 vCPUs (AMD EPYC, Intel Xeon).", "r²SCAN+rVV10 relaxation in our DFT code, with the learned potential PET-MAD choosing the steps, 14 runs (154 to 162 atoms): 34 to 104 s each on 16 vCPUs (AMD EPYC).", "r²SCAN+rVV10 single point in our DFT code, with a search for lower electronic states, 17 runs (154 to 162 atoms): 40 to 102 s each on 16 vCPUs (AMD EPYC, Intel Xeon).", "r²SCAN+rVV10 relaxation of a molecule in our DFT code, with the learned potential PET-MAD choosing the steps, 4 runs (3 to 10 atoms): 12 to 20 s each on 8 vCPUs (AMD EPYC).", "r²SCAN+rVV10 single point of a molecule in our DFT code, with a search for lower electronic states, 4 runs (3 to 10 atoms): 15 to 26 s each on 8 vCPUs (AMD EPYC).", "search for the step's paths with the learned potential PET-MAD and D3(BJ) (162 atoms): 4,523 s on 16 vCPUs (Intel Xeon).", "searches for saddles and their ends with a learned potential, and not DFT, 3 runs (162 atoms): 13 to 437 s each on one shared H100.", "turning groups about their bonds, with no energies: 2 s on 4 vCPUs (Intel Xeon).", "r²SCAN+rVV10 search for saddles and their ends in our DFT code, with the learned potential PET-MAD choosing the steps (162 atoms): 932 s on 16 vCPUs (Intel Xeon).", "rev-vdW-DF2 single point of a molecule in our DFT code, with a search for lower electronic states, 2 runs (3 to 5 atoms): 11 to 19 s each on 8 vCPUs (AMD EPYC).", "RPBE single point of a molecule in our DFT code, with a search for lower electronic states, 2 runs (3 to 5 atoms): 6 to 10 s each on 8 vCPUs (AMD EPYC).", "HSE06-D3(BJ) single point of a molecule in our DFT code, with a search for lower electronic states, 2 runs (3 to 5 atoms): 12 to 19 s each on 8 vCPUs (AMD EPYC).", "ωB97M-V single point of a molecule in our DFT code, with a search for lower electronic states, 2 runs (3 to 5 atoms): 34 to 47 s each on 8 vCPUs (AMD EPYC).", "rev-vdW-DF2 single point in our DFT code, with a search for lower electronic states (159 atoms): 61 s on 16 vCPUs (AMD EPYC).", "RPBE single point in our DFT code, with a search for lower electronic states (159 atoms): 31 s on 16 vCPUs (AMD EPYC).", "HSE06-D3(BJ) single point in our DFT code, with a search for lower electronic states (159 atoms): 14 s on one H200.", "ωB97M-V single point in our DFT code, with a search for lower electronic states (159 atoms): 22 s on one H200.", "rev-vdW-DF2 single points on 4 structures in our DFT code, with a search for lower electronic states (162 atoms): 237 s on 16 vCPUs (AMD EPYC).", "RPBE single points on 4 structures in our DFT code, with a search for lower electronic states (162 atoms): 109 s on 16 vCPUs (AMD EPYC).", "HSE06-D3(BJ) single points on 4 structures in our DFT code, with a search for lower electronic states (162 atoms): 54 s on one H200.", "ωB97M-V single points on 4 structures in our DFT code, with a search for lower electronic states (162 atoms): 83 s on one H200.", "r²SCAN+rVV10 force constants by finite differences in our DFT code, 5 runs (157 to 162 atoms): 356 to 975 s each on 16 vCPUs (AMD EPYC, Intel Xeon).", "r²SCAN+rVV10 force constants by finite differences in our DFT code, 2 runs (3 to 5 atoms): 35 to 87 s each on 8 vCPUs (AMD EPYC)."]}